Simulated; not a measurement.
{"property": "adsorption energy", "adsorbate": "Ru(EtCp)2", "adsorbate_name": "bis(ethylcyclopentadienyl)ruthenium", "adsorbate_formula": "C14H18Ru", "surface": "bare hexagonal La₂O₃(0001)", "series": ["Adsorption of Ru(EtCp)2 on bare oxides, changing the oxide"], "definition": "The energy of the slab with one adsorbate, less those of the relaxed clean slab and the free adsorbate, so that a negative one means binding. It has no zero-point, thermal or spin–orbit term.", "method": "Plane-wave PAW DFT, with a dipole correction and Gaussian smearing of 0.01 eV, extrapolated to none. r²SCAN+rVV10 relaxed the slabs at a cutoff of 570 eV with the Γ point. rev-vdW-DF2, RPBE-D3, HSE06-D3 and ωB97M-V are self-consistent single points on those structures, at 510 eV (570 for ωB97M-V). D3 is the dftd3 library's, with zero damping for RPBE and Becke–Johnson damping for HSE06. The free adsorbate is in a box, at Γ, relaxed from a conformer that the learned potential OrbMol chose. The DFT code's cutoffs are the middle of a smooth edge, and its single points have its search for lower electronic states. The slab's runs have no spin, and that with the adsorbate was tested for a magnetic state.", "slab": "The slab was cut from the bulk crystal, with 2 layers of five planes, of which the lowest is held. Its back is bare and relaxed. Its cell has 54 O and 36 La, and one adsorbate on one side, which is 0.83 per nm².", "search": "The learned potential PET-MAD with D3 and another learned potential proposed poses from 240 starts and 48 further moves. DFT took a few steps in 14 trials, and went on to relax 4. The search was for the whole molecule, and didn't look for its reactions, whose products may lie much lower. A further search with PET-MAD, from 80 more starts, let the molecule's ligands slip on its metal, and DFT's trials include its best whole poses. Starts were put in contact, so a barrier may lie between the gas and a structure here.", "known_errors": "Against 25 measured energies of small molecules on bare MgO, TiO₂ and ZnO, r²SCAN+rVV10 passed our check. It missed them by 0.12 eV on average (20% of their mean), always binding too strongly, and changes between like cases by 0.08 eV (23%). The other methods' errors in the energies were 9% in rev-vdW-DF2, 17% in RPBE-D3, 24% in HSE06-D3 and 19% in ωB97M-V. None of those adsorbates had Ru, so this case counts as unchecked. In 76 adsorptions of molecules on silicon and, less often, its oxide and nitride, mostly weak ones, the mean differences from our values corrected to CCSD(T) were 8% (0.05 eV) for r²SCAN+rVV10, 10% for rev-vdW-DF2, 12% for ωB97M-V, 15% for RPBE-D3 and 17% for HSE06-D3. In 70 random cases, two searches that were at least as thorough as this one differed by over 0.05 eV in five (by up to 1.2 eV, or about 50%), and in a sixth only one of them found a minimum with the molecule whole. So a lower structure is missed in a few per cent or more. In 25 cases, 1.3 to 2 times the area moved the energy by 0.02 eV on average (1%), and 0.19 at most. In 27 cases on nine crystalline faces, a slab half as thick again moved it by 0.01 eV on average (1%) and 0.08 at most, but on rutile TiO₂(110) the thickness moved it by up to 0.3 eV (12%).", "adsorption_energy_eV": {"r²SCAN+rVV10": -0.96, "rev-vdW-DF2": -0.74, "RPBE-D3": -0.96, "HSE06-D3": -1.36, "ωB97M-V": -1.05}, "agreement": "The 5 functionals agree on the sign. They span 0.62 eV, or 65% of r²SCAN+rVV10's value.", "log10_of_the_desorption_rate_per_s": {"about": "Only an estimate, which takes the binding energy for the barrier. Its prefactor of 1e16 per second is assumed, and could be off by two or three powers of ten. Each 0.1 eV of error in the energy is about another, and r²SCAN+rVV10 mostly binds too strongly, so the true rate is probably higher, and may lie outside the range. A reaction may come first.", "150 °C": {"r²SCAN+rVV10": 5, "range_over_the_functionals": [0, 7]}, "300 °C": {"r²SCAN+rVV10": 8, "range_over_the_functionals": [4, 9]}}, "in_r²SCAN+rVV10": {"geometry": {"about": "A bond here is a distance within 0.4 Å of the sum of two covalent radii, or 0.3 Å with H, and a partial one within about 0.7 Å.", "binding": "Its H is near enough to the surface's La for a long or partial bond.", "bonds_to_the_surface": {"adsorbate H (which had bonds to 1 C) to surface La (which had bonds to 6 O)": {"ang": [2.9], "bond_index_ICOBI": [0.02]}}, "height_of_its_lowest_C_over_the_outermost_O_ang": 2.49, "its_most_changed_bonds_free_and_adsorbed_ang": {"Ru–C": [[2.178, 2.193], [2.18, 2.192], [2.177, 2.168], [2.181, 2.188]]}, "largest_move_in_the_slab_but_for_H_ang": {"O": 0.07}, "shortest_distance_to_its_periodic_images_ang": 3.8}, "parts_of_the_energy_eV": {"straining_the_slab": 0.02, "straining_the_adsorbate": 0.05, "between_its_periodic_images_without_the_slab": -0.02, "joining_the_two_in_those_shapes": -1.01}, "rVV10's_term_within_the_whole_eV": -0.7, "bader_charges_e": {"net_on_the_adsorbate's_atoms": -0.06, "at_its_closest_bonds_before_and_after": {"adsorbate H (which had bonds to 1 C)": [-0.02, -0.01], "surface La (which had bonds to 6 O)": [2.09, 2.08]}}, "dipole_of_the_free_adsorbate_debye": 0.55, "shift_of_the_vacuum_level_on_adsorption_eV": -0.37, "other_relaxed_structures": [{"binding": "1 of its C is bonded to 1 La of the surface.", "closest_bonds": ["adsorbate C (which had bonds to 2 C, 1 H and 1 Ru) to surface La (which had bonds to 6 O), 3.19 Å"], "energy_from_the_same_zero_eV": -0.89}], "structure": {"about": "In Å, from the slab's nearest atom, with z along the outward normal.", "cell_ang": [[11.786, 0.0, 0.0], [-5.893, 10.207, 0.0], [0.0, 0.0, 34.0]], "adsorbate": ["Ru -3.58 2.68 3.76", "C -3.75 4.61 4.74", "C -3.13 4.80 3.46", "C -1.81 5.44 3.19", "C -1.93 6.96 3.05", "C -4.07 4.37 2.48", "C -5.26 3.93 3.13", "C -5.06 4.08 4.53", "H -3.30 4.84 5.69", "H -1.10 5.20 3.99", "H -1.38 5.01 2.27", "H -2.65 7.22 2.26", "H -0.97 7.41 2.79", "H -2.30 7.41 3.97", "H -3.90 4.41 1.41", "H -6.14 3.55 2.63", "H -5.77 3.83 5.30", "C -2.46 1.03 2.84", "C -1.77 1.47 4.01", "C -0.36 1.96 4.09", "C 0.24 2.32 2.74", "C -2.65 1.26 5.12", "C -3.87 0.70 4.63", "C -3.76 0.56 3.22", "H -2.06 1.04 1.83", "H -0.32 2.83 4.76", "H 0.26 1.19 4.57", "H -0.41 3.02 2.21", "H 0.35 1.41 2.13", "H 1.23 2.77 2.84", "H -2.42 1.49 6.15", "H -4.73 0.43 5.23", "H -4.49 0.16 2.54"], "nearest_atoms_of_the_slab": ["O 0.00 0.00 0.00", "O -3.94 -0.01 -0.01", "O -1.94 3.42 -0.07", "O -3.92 6.82 -0.04", "O -5.91 3.39 -0.04", "La 0.02 2.27 -0.62", "La -3.92 2.26 -0.56", "O 0.01 6.81 0.01", "O 1.98 3.40 -0.02", "La -1.94 5.70 -0.64", "La -5.89 5.68 -0.61", "La -1.96 -1.14 -0.61", "O -3.94 4.54 -2.12", "La -3.93 9.08 -0.62", "La -5.90 -1.14 -0.62", "O -1.96 10.20 0.01"]}}, "orbital_levels_from_the_vacuum_eV": {"about": "A thin slab's edges differ from a thick crystal's, and may be those of either face. An empty level within 1.2 eV of the vacuum is left out.", "r²SCAN+rVV10": {"clean_slab_over_the_whole_zone": {"highest_filled": -5.74, "lowest_empty": -1.34}, "free_adsorbate": {"highest_filled": -4.68}, "clean_slab_on_the_mesh": {"highest_filled": -5.81, "lowest_empty": -1.34}, "with_the_adsorbate_on_the_mesh": {"highest_filled": -4.71, "shares_of_those_on_the_adsorbate": [0.99]}}, "HSE06": {"clean_slab_over_the_whole_zone": {"highest_filled": -6.36}, "free_adsorbate": {"highest_filled": -5.44}, "clean_slab_on_the_mesh": {"highest_filled": -6.44}, "with_the_adsorbate_on_the_mesh": {"highest_filled": -5.43, "shares_of_those_on_the_adsorbate": [0.99]}}}, "runs_below": "They are those on the slab with its adsorbate, and any that ran out of memory. The references' had like inputs, and are left out with their warnings. The first steps were stopped after six on purpose, which the DFT code can call a failure.", "run_times": ["run in the DFT code that needed more memory, 5 runs: 72 to 1,467 s each on 8 vCPUs (AMD EPYC, Intel Xeon).", "relaxations with a learned potential, and not DFT (123 atoms): 35 s on one shared H100.", "search for poses with the learned potential PET-MAD-S 1.6.0 and D3, 2 runs (123 atoms): 966 to 2,333 s each on 16 vCPUs (AMD EPYC, Intel Xeon).", "r²SCAN+rVV10 first steps from several poses in the DFT code, 4 runs (123 atoms): 529 to 753 s each on 8 vCPUs (AMD EPYC, Intel Xeon).", "r²SCAN+rVV10 relaxation, 4 runs (123 atoms): 48 to 538 s each on 8 vCPUs (AMD EPYC, Intel Xeon).", "r²SCAN+rVV10 single point, 3 runs (123 atoms): 128 to 286 s each on 16 vCPUs (AMD EPYC).", "rev-vdW-DF2 and RPBE single points (123 atoms): 244 s on 8 vCPUs (Intel Xeon).", "HSE06 single point (123 atoms): 388 s on 8 vCPUs (AMD EPYC).", "ωB97M-V single point (123 atoms): 1,158 s on 16 vCPUs (Intel Xeon)."]}